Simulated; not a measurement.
{"film": "amorphous MgAl₂O₄", "guest": "Zn", "method": "Plane-wave PAW DFT in our DFT code, at Γ, in fixed periodic cells with one added atom of the guest. Many starts were proposed by a learned potential, and r²SCAN found every structure here, with a cutoff of 330 eV, coarse grids and a held total spin. Energies are single points at those structures, with a free spin and the program's search for lower electronic states, in r²SCAN, r²SCAN+rVV10 and PBEsol at 570 eV, and in HSE06 and DD-PBE0 at 510 eV. (The cutoffs are smooth, and the program's warnings quote their upper ends, 10% higher.) Another method may prefer another site, spin or path than r²SCAN's. DD-PBE0 is PBE0 with 1/ε∞ of exact exchange, here 0.36. A full shell with a wide gap was tested for a magnetic state only in r²SCAN. There is no spin–orbit coupling, and no thermal or zero-point term. A cell's highest filled and lowest empty Kohn–Sham levels are given where they lie at the guest, shifted for its images, which can put them outside the gap.", "cells": "The film is modelled by 6 periodic cells, with no surface, which were chosen from 8 for a low energy and a wide gap. First the learned potential PET-MAD-S 1.6 quenched them from the melt at a median rate of about 60 K/ps, with springs to keep hot anions from pairing. r²SCAN, in an earlier build of our DFT code, then aged each by keeping whichever of over 100 local disturbances lowered it, and r²SCAN+rVV10 relaxed it to zero stress. This record uses 2 of them.", "check_against_measurements": "We found no measured energy of solution or charge level to check these against. Ten ions' bonds in silica, two silicate glasses and As₂Se₃ were a mean of 3.7% from those in X-ray absorption, and mostly too long, which missed our mark of 3%. The measured ions have compensating charges nearby, which these lack, and six are in a glass of another composition.", "known_errors": "Cells scatter by a median 0.14 eV, and in 10 trials another seed's first search moved the stablest energy by a mean of 0.15 eV (each about 6% of a typical one), and at worst by 0.65 eV. In cells four times as large, 9 energies at charge +1 moved by a mean of 0.02 eV (about 1%), 16 at +2 by 0.10 eV (2%), and 10 at higher charges by 0.25 eV (5%), and at worst by 0.53 eV. About a tenth of charged sites have a potential that is centred away from the guest, and can be further off. VASP's r²SCAN, at the same structures, differed from 21 energies of solution by a mean of 0.04 eV (1.5%). A search twice as hard found a site over 0.1 eV lower for 16 of 81 charges, and ended that much higher for 3. Real films have rarer and deeper sites, and other defects, than a few small cells do, and their density may differ.", "film_alone": {"atoms_in_a_cell": {"Al": 30, "Mg": 15, "O": 60}, "density_g_per_cm3": 3.11, "r²SCAN_permittivity_at_Γ_as_a_median_of_three_cells": {"static": 8.49, "optical": 2.79}, "gap_at_Γ_eV": {"r²SCAN": 4.29, "r²SCAN+rVV10": 4.22, "PBEsol": 3.54, "HSE06": 5.33, "DD-PBE0": 7.17}}, "definitions": "An energy of solution is that of moving one atom from its own crystal (hcp Zn, relaxed in each semilocal method on a dense mesh), or from the vacuum, to the lowest site found in a cell. Any electrons go to or from the middle of that method's gap. A real contact sets another Fermi level, and each eV higher adds the charge × 1 eV, so a negative energy needn't mean that the metal dissolves. A charge is the whole cell's, and needn't be the guest's oxidation state. Its images are corrected by Kumagai and Oba's scheme. Charges from 0 to +2 were tried. A learned potential relaxed over 100 starts in a cell, in its voids and its bonds, and at each charge r²SCAN relaxed the lowest few and some others. In cell 1 r²SCAN also started from low sites found there for Ir, Ti and W. In cell 2 r²SCAN also started from low sites found there for Mo, Rh and W. The guest replaces no atom, so a slow reaction with the film could end lower. A charge has values only if r²SCAN leaves no loose electron, hole or spin in the film in at least half of the cells, though the film's own bonds may take up or give a pair of electrons. A level under 0 or over the gap lies in a band. Two of the film's atoms count as bonded up to 0.33 Å over their covalent radii's sum, unless both are Si, Ge, B or P and they share two or more N, O or C neighbours. A bond is listed as broken or made only if their distance also changes by over 0.5 Å, and a metal's contacts with metals, Si or Ge aren't listed.", "stablest_charge_at_mid-gap": {"r²SCAN": "+2", "r²SCAN+rVV10": "+2", "PBEsol": "+2", "HSE06": "+2", "DD-PBE0": "+2"}, "its_mean_energy_of_solution_eV": {"from_its_crystal": {"r²SCAN": 0.59, "r²SCAN+rVV10": 0.4, "PBEsol": 0.32}, "from_the_free_atom": {"r²SCAN": -0.89, "r²SCAN+rVV10": -1.29, "PBEsol": -1.26, "HSE06": -1.15, "DD-PBE0": -1.63}}, "mean_charge_levels_over_the_valence_edge_eV": {"r²SCAN": {"+2/0": 2.87}, "r²SCAN+rVV10": {"+2/0": 2.86}, "PBEsol": {"+2/0": 2.5}, "HSE06": {"+2/0": 3.73}, "DD-PBE0": {"+2/0": 4.88}}, "methods_agree_on": {"the_stablest_charge": true, "the_sign_from_its_crystal": true, "the_sign_from_the_free_atom": true}, "by_charge": {"0": {"mean_from_its_crystal_eV": {"r²SCAN": 2.03, "r²SCAN+rVV10": 1.9, "PBEsol": 1.79}, "mean_from_the_free_atom_eV": {"r²SCAN": 0.56, "r²SCAN+rVV10": 0.22, "PBEsol": 0.21, "HSE06": 0.98, "DD-PBE0": 0.95}, "r²SCAN_lowest_sites": {"cell 1": {"from_its_crystal_eV": 2.29, "film's_bonds_changed": {"made": {"Mg–O": 1}}, "neighbours_Å": "O 2.07, O 2.25, Al 2.48", "guest's_Bader_charge_e": 0.09, "cell's_moment_μB": 0, "highest_filled_level": {"over_the_film's_valence_edge_eV": 2.24, "share_on_the_guest": 0.39}, "atoms_within_3.6_Å_of_the_guest_xyz": "O -0.86 -0.71 1.75; O -1.97 -0.67 -0.86; Al 2.40 -0.56 -0.28; O 0.50 2.45 0.31; Al -0.82 2.56 -0.89; Al -1.27 -0.23 -2.55; Al -2.12 -1.72 0.93; O 1.64 -2.37 -0.21; O 2.36 -0.55 1.61; O -1.48 1.53 -2.19; Mg 0.93 -1.58 2.50; Al -3.04 0.61 -0.29; O 2.13 -0.88 -2.11; O -2.33 2.13 0.21; O 2.87 1.18 -0.69; Al 1.07 -2.37 -2.07; O -0.64 -1.93 -2.70; Al -1.16 0.32 3.18; Al 2.23 2.61 0.03; Mg 2.04 1.18 -2.49; O -1.60 -3.13 -0.03"}, "cell 2": {"from_its_crystal_eV": 1.77, "film's_bonds_changed": {"broken": {"Mg–O": 3}, "made": {"Mg–O": 2}}, "neighbours_Å": "O 2.17, O 2.31, Al 2.65", "guest's_Bader_charge_e": 0.1, "cell's_moment_μB": 0, "highest_filled_level": {"over_the_film's_valence_edge_eV": 1.72, "share_on_the_guest": 0.46}, "atoms_within_3.6_Å_of_the_guest_xyz": "O 1.82 1.17 0.06; O 0.23 0.15 2.29; Al -2.05 0.33 -1.64; O 1.74 -0.28 -2.46; O -3.01 0.46 -0.07; Mg 2.19 0.69 2.02; O -1.04 -0.52 -2.83; Al 1.27 2.88 0.08; Al 2.67 0.85 -1.55; O -0.11 3.05 1.19; Al -0.31 1.96 2.63; Al -1.01 -0.93 3.00; Mg -2.99 -1.52 0.35; Al -0.99 -2.20 -2.41; O -2.02 1.40 2.41; O -1.97 2.08 -1.98; O -2.36 -2.31 -1.29; O 0.36 -3.07 -1.78; O 0.75 3.14 -1.56"}}}, "+1": {"mean_from_its_crystal_eV": {"r²SCAN": 1.57, "r²SCAN+rVV10": 1.4, "PBEsol": 1.39}, "mean_from_the_free_atom_eV": {"r²SCAN": 0.09, "r²SCAN+rVV10": -0.28, "PBEsol": -0.19, "HSE06": 0.23, "DD-PBE0": -0.02}, "r²SCAN_lowest_sites": {"cell 1": {"from_its_crystal_eV": 1.73, "charge_correction_in_that_eV": 0.23, "film's_bonds_changed": {"broken": {"Mg–O": 1}, "made": {"Mg–O": 1}}, "neighbours_Å": "O 1.97, O 2.13, O 2.14, Al 2.58", "guest's_Bader_charge_e": 0.7, "cell's_moment_μB": 1.0, "guest's_Hirshfeld_moment_μB": 0.37, "highest_filled_level": {"over_the_film's_valence_edge_eV": 1.95, "share_on_the_guest": 0.38}, "atoms_within_3.6_Å_of_the_guest_xyz": "O -0.86 -0.91 1.53; O 0.42 2.09 0.06; O -1.75 -0.72 -0.99; Al 2.40 -0.77 -0.54; O 2.27 -0.69 1.34; Al -0.89 2.42 -1.15; Al -2.09 -1.92 0.62; O 1.60 -2.54 -0.46; Mg 0.92 -1.80 2.29; O -2.37 2.00 -0.04; Al -3.02 0.44 -0.54; O -1.47 1.32 -2.41; O 2.83 0.97 -0.92; Al -1.33 -0.44 -2.81; O 1.92 -0.97 -2.33; Al -1.19 0.10 2.97; Al 2.19 2.40 -0.22; Mg -0.16 3.04 1.69; O -1.15 1.82 2.83; Al 1.00 -2.55 -2.32"}, "cell 2": {"from_its_crystal_eV": 1.41, "charge_correction_in_that_eV": 0.22, "film's_bonds_changed": "none", "neighbours_Å": "O 2.11, O 2.13", "guest's_Bader_charge_e": 0.76, "cell's_moment_μB": 1.0, "guest's_Hirshfeld_moment_μB": 0.49, "highest_filled_level": {"over_the_film's_valence_edge_eV": 1.79, "share_on_the_guest": 0.51}, "lowest_empty_level": {"over_the_film's_valence_edge_eV": 2.95, "share_on_the_guest": 0.39}, "atoms_within_3.6_Å_of_the_guest_xyz": "O 1.55 1.43 -0.12; O 0.05 0.46 2.08; O -2.45 0.69 -0.19; O -0.95 -0.10 -2.51; Mg 2.05 0.97 1.85; Al -2.31 0.83 -1.94; Al -1.13 -0.65 2.86; O 1.70 0.05 -2.67; Mg -2.94 -1.26 0.07; Al 2.51 1.17 -1.67; Al 1.06 3.16 -0.09; O -2.23 -1.67 1.86; Al -0.49 2.27 2.48; O 0.27 -2.77 -1.97; Al -1.04 -1.87 -2.69; O -0.30 3.32 1.02; O 2.83 -1.93 -0.69; O 0.97 -3.25 0.95"}}}, "+2": {"mean_from_its_crystal_eV": {"r²SCAN": 0.59, "r²SCAN+rVV10": 0.4, "PBEsol": 0.32}, "mean_from_the_free_atom_eV": {"r²SCAN": -0.89, "r²SCAN+rVV10": -1.29, "PBEsol": -1.26, "HSE06": -1.15, "DD-PBE0": -1.63}, "r²SCAN_lowest_sites": {"cell 1": {"from_its_crystal_eV": 0.79, "charge_correction_in_that_eV": 0.84, "film's_bonds_changed": {"broken": {"Mg–O": 1}}, "neighbours_Å": "O 1.97, O 2.02, O 2.03, O 2.06", "guest's_Bader_charge_e": 1.29, "cell's_moment_μB": 0, "atoms_within_3.6_Å_of_the_guest_xyz": "O -0.77 -0.89 1.57; O 0.47 1.97 0.12; O -1.70 -0.69 -0.88; O 1.11 -0.60 -1.62; O 2.15 -0.54 1.40; Al 2.49 -0.76 -0.35; Al -0.88 2.45 -1.03; Al -2.06 -1.92 0.74; O -1.45 1.35 -2.29; Al -1.31 -0.41 -2.71; Al -2.98 0.47 -0.44; O -2.33 2.02 0.09; Mg 0.94 -1.78 2.41; O 1.81 -2.57 -0.41; O 2.95 0.95 -0.85; Al -1.13 0.11 3.04; Al 2.26 2.36 -0.11; Al 0.88 -2.49 -2.10; Mg 2.02 1.13 -2.62; Mg -0.02 3.03 1.79"}, "cell 2": {"from_its_crystal_eV": 0.38, "charge_correction_in_that_eV": 0.54, "film's_bonds_changed": {"broken": {"Al–O": 2, "Mg–O": 11}, "made": {"Al–O": 3, "Mg–O": 9}}, "neighbours_Å": "O 2.00, O 2.02, O 2.06, O 2.08", "guest's_Bader_charge_e": 1.3, "cell's_moment_μB": 0, "atoms_within_3.6_Å_of_the_guest_xyz": "O 1.65 -1.12 -0.16; O 1.38 0.98 1.09; O -0.68 0.37 -1.90; O -1.86 -0.52 0.78; O -1.04 1.85 1.82; Al -1.19 2.10 -1.69; Al -2.51 1.25 0.98; Mg -0.91 -1.74 2.27; Al 2.96 0.23 0.67; Al 1.81 -1.69 -1.80; O 0.16 2.94 -0.88; O 0.12 -2.91 0.99; Mg 0.55 2.81 1.13; Al 1.79 -2.15 1.35; O 0.20 -2.45 -1.93; Mg 0.92 0.50 3.00; Mg -1.51 -1.53 -2.56; O 1.05 -1.59 2.85; O -2.51 2.30 -0.51; O 1.85 -0.39 -2.91; Al 0.34 0.24 -3.49"}}}}, "run_times": ["the guest's starting places, by geometry alone, 2 runs: 10 to 11 s each on 4 vCPUs (Intel Xeon).", "relaxations with a learned potential, and not DFT, 12 runs (106 atoms): 6 to 20 s each on one shared H100.", "relaxations at each charge, in r²SCAN at the searches' cutoff, in our DFT code, 2 runs (106 atoms): 553 to 846 s each on 8 vCPUs (AMD EPYC, Intel Xeon).", "relaxations at each charge, in r²SCAN at the searches' cutoff, in our DFT code, 7 runs (106 atoms): 59 to 365 s each on 4 vCPUs (AMD EPYC, AMD EPYC 9755).", "single points in r²SCAN, then r²SCAN+rVV10, then PBEsol, with the search for lower states, in our DFT code, 8 runs (105 to 106 atoms): 49 to 259 s each on 8 vCPUs (AMD EPYC, AMD EPYC 9755, Intel Xeon).", "single points in HSE06, then DD-PBE0, with the search for lower states, in our DFT code, 2 runs (105 atoms): 14 to 19 s each on one H200.", "relaxations of the film with the guest taken out, in r²SCAN at the searches' cutoff, in our DFT code, 2 runs (105 atoms): 101 to 110 s each on 4 vCPUs (AMD EPYC 9755).", "single points in HSE06, then DD-PBE0, with the search for lower states, in our DFT code, 6 runs (106 atoms): 15 to 26 s each on one H100.", "single points in r²SCAN, with the search for lower states, in our DFT code (105 atoms): 70 s on 8 vCPUs (AMD EPYC).", "the free atom in r²SCAN, in our DFT code (1 atoms): 19 s on 8 vCPUs (AMD EPYC).", "the free atom in r²SCAN+rVV10, in our DFT code (1 atoms): 18 s on 8 vCPUs (AMD EPYC).", "the free atom in PBEsol, in our DFT code (1 atoms): 8 s on 8 vCPUs (AMD EPYC).", "the free atom in HSE06, in our DFT code (1 atoms): 29 s on 8 vCPUs (AMD EPYC).", "the free atom in DD-PBE0, in our DFT code (1 atoms): 29 s on 8 vCPUs (AMD EPYC).", "the guest's own crystal, relaxed in r²SCAN, in our DFT code (2 atoms): 11 s on 8 vCPUs (AMD EPYC).", "the guest's own crystal, relaxed in r²SCAN+rVV10, in our DFT code (2 atoms): 12 s on 8 vCPUs (AMD EPYC).", "the guest's own crystal, relaxed in PBEsol, in our DFT code (2 atoms): 8 s on 8 vCPUs (AMD EPYC)."]}